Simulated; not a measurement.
{"title": "On NiCl₂(10-14) with one added NiCl₂ unit, one Ni atom takes 1 OCH₃ in exchange for the surface's halide", "sort": "ligand exchange", "process": "A model of a step in thermal atomic layer etching. Materials and reagents are varied systematically, so this pair needn't be a known or workable etch.", "surface": "NiCl₂(10-14) with one added NiCl₂ unit. The reacting atom is the added Ni. As prepared it has 4 Cl as neighbours, of which 1 Cl is terminal. But the starting surface here is a rebuilt form that a search found, 0.07 eV below the prepared one in r²SCAN+rVV10, in which the Ni atom has moved 2.9 Å and has 4 Cl as neighbours.", "notation": "Each energy is that of its equation's right side less the left, so it's negative where energy is released. What isn't in square brackets is a gas.", "series": [{"series": "On chlorides, heavier halides and chlorinated surfaces, a metal atom takes 1 OCH₃ in exchange for the surface's halide", "what_changes": "the surface", "here": "NiCl₂(10-14) with one added NiCl₂ unit"}, {"series": "On NiCl₂(10-14) with one added NiCl₂ unit, one Ni atom takes 1 of an anionic ligand in exchange for the surface's halide", "what_changes": "the ligand", "here": "OCH₃"}, {"series": "On NiCl₂(10-14) with one added NiCl₂ unit, one Ni atom takes one OCH₃ after another", "what_changes": "their number", "here": 1}], "method": {"slab": "The slab was cut from the crystal, at r²SCAN+rVV10's lattice, as a stoichiometric and nonpolar one whose ending the learned potential PET-MAD chose. Both its sides were relaxed in r²SCAN+rVV10 before its lowest atoms were held. One formula unit was then put on top, in the lowest place that the potential found, as a model of a rough surface. Its ions start in high spin, all parallel. The searches for lower electronic states keep that order, and no Hubbard U is used. For this record DFT relaxed all but the 18 held atoms of the slab's 75 (Ni₂₅Cl₅₀), in a periodic cell of 12.48 by 12.48 Å at 112° (1.44 nm²) that is 30 Å high.", "dft": "Plane-wave PAW DFT in our DFT code, with a cutoff of 570 eV (around which the plane waves fade out), the Γ point alone, Gaussian smearing of 0.02 eV and a dipole correction. Each gas is one molecule in a box, at the same cutoff. Structures were converged on r²SCAN+rVV10's own forces, to 0.03 eV/Å unless a doubt says otherwise, by our optimiser, in which a learned potential only chooses the next point. Each energy is then a single point with a search for lower electronic states, magnetic ones included. The values in HSE06-D3(BJ), rev-vdW-DF2, RPBE and ωB97M-V are such single points on r²SCAN+rVV10's structures, and not those methods' own minima or saddles. RPBE has no dispersion term, so can put a state that dispersion binds, as it does a large adsorbed molecule, far too high.", "search": "Each changed surface was searched with the potential PET-MAD-S 1.6, learned from r²SCAN without spin, with D3(BJ) added, in 240 to 480 relaxations from random starts, short hot dynamics, ligands placed anew and hops of anions. That potential was shown Mg in place of Ni, and Zn for the reacting atom. The lowest forms were then annealed and ranked again by a second learned potential, for further starts. Only forms in which every ligand is whole and bonded to the reacting atom, and no other metal atom has moved by over 1.6 Å, were counted. Those counts include a deeper search, from new starts and with more moves of anions, for the surface without its Ni atom and 2 Cl. The vacancy was also searched without the limit on moves, which gained 0.1 eV at most. More starts were then made from these states' forms and their relatives' (with other ligands, or more or fewer, on this slab or a like one), and most were first relaxed and ranked with a second learned potential. Such a start led DFT to the given form of [the starting surface]. This record's counts and times leave out that ranking, and the starts that weren't kept. Molecules' shapes and spins were searched with the learned potential OrbMol-v2. DFT relaxed the lowest one or few of each, and its own lowest is given. A lower form may exist.", "crystal": "The bulk crystal is NiCl₂ in the space group R-3m, relaxed in r²SCAN+rVV10, with a 7×7×7 mesh of k-points. It starts as a ferromagnet, and its largest moment in μB ends at 1.7 in HSE06-D3(BJ), 1.5 in RPBE, 1.4 in rev-vdW-DF2, 1.6 in r²SCAN+rVV10 and 1.7 in ωB97M-V."}, "known_errors": ["This sort missed our check against the temperatures at which chlorosilanes and TiCl₄ begin to etch fluoride powders, which tests only an order. Over 17 cases, the energy of an atom's whole removal from one flat face in r²SCAN+rVV10 put 28 of 38 like pairs (74%) in the measured order, where the mark was 75% and chance gives 50%. Those cases rest on seven slabs, and no other ligand or sort of surface was tested.", "A search with twice the effort and another seed led DFT to a form of one of the changed surfaces over 0.1 eV lower in 11 of 46 repeated cases (by up to 1.33 eV). Those repeats were made without any deeper search. On halides, slabs with 1.5 to 2.1 times the atoms changed 12 cases' energies by 0.076 eV on average (2.1% of their mean size), and by at most 0.22. VASP, on the same structures and where it found the same total moments, changed 26 cases' energies by 0.035 eV on average (1.3% of their mean size), and by at most 0.18. A finer k-mesh changed 24 cases' energies by 0.007 eV on average (0.2% of their mean size), and by at most 0.08.", "With two or more ligands on the atom, one search alone can miss a far lower form. ", "Molecules and crystals passed our check of the changes between like cases, against measured or tabulated enthalpies, which include the vibrations that these energies lack. r²SCAN+rVV10's mean errors, with their shares of the enthalpies' mean size, were 0.17 eV (5%) for 19 sublimations of halides, 0.10 eV (9%) for 13 gaseous dimers and adducts, 0.31 eV (33%) for 9 gas reactions that each exchange two to four F for Cl (half of it from InF₃ alone) and 0.33 eV (35%) for 4 reactions that form gaseous acetylacetonates. In the first two groups its values mostly lie above the enthalpies. On r²SCAN+rVV10's structures the four shares were 4, 8, 50 and 52% in HSE06-D3(BJ); 11, 10, 39 and 46% in rev-vdW-DF2; 43, 42, 41 and 53% in RPBE; 4, 5, 35 and 24% in ωB97M-V.", "Energies are electronic ones, extrapolated to no smearing, with no zero-point, thermal or entropy terms and no spin–orbit coupling. They hold for this slab and coverage, and the slab's size wasn't varied for this case.", "These are differences between minima. No barrier was calculated, nor any decomposition of the ligands, and each gas is the one written molecule, though some would condense or form larger ones."], "values": [{"quantity": "energy to take up the last ligand from its acid", "definition": "[the starting surface] + CH₃OH → [the surface with 1 OCH₃ on its Ni atom and 1 Cl fewer] + HCl", "eV": {"r²SCAN+rVV10": 0.27, "HSE06-D3(BJ)": 0.36, "rev-vdW-DF2": 0.19}}, {"quantity": "energy for the atom to leave with its ligands", "definition": "[the surface with 1 OCH₃ on its Ni atom and 1 Cl fewer] → [the surface without its Ni atom and 2 Cl] + NiCl(OCH₃)", "eV": {"r²SCAN+rVV10": 1.89, "HSE06-D3(BJ)": 1.78, "rev-vdW-DF2": 1.26, "RPBE": 0.2}, "agreement": "The 3 methods with dispersion agree on the sign, and span 0.63 eV, or 33% of r²SCAN+rVV10's value. RPBE, without dispersion, has the same sign as r²SCAN+rVV10."}, {"quantity": "energy for the atom to leave as its plain halide", "definition": "[the starting surface] → [the surface without its Ni atom and 2 Cl] + NiCl₂", "eV": {"r²SCAN+rVV10": 1.54, "HSE06-D3(BJ)": 1.44, "rev-vdW-DF2": 1.03, "ωB97M-V": 1.49}}, {"quantity": "energy of the whole removal from this site", "definition": "[the starting surface] + CH₃OH → [the surface without its Ni atom and 2 Cl] + NiCl(OCH₃) + HCl", "eV": {"r²SCAN+rVV10": 2.16, "HSE06-D3(BJ)": 2.15, "rev-vdW-DF2": 1.46, "ωB97M-V": 2.22}}, {"quantity": "energy of the whole removal from the bulk crystal", "definition": "[one Ni atom's share of the bulk crystal] + CH₃OH → NiCl(OCH₃) + HCl", "eV": {"r²SCAN+rVV10": 3.23, "HSE06-D3(BJ)": 3.26, "rev-vdW-DF2": 2.46, "RPBE": 1.4, "ωB97M-V": 3.35}, "agreement": "The 4 methods with dispersion agree on the sign, and span 0.89 eV, or 28% of r²SCAN+rVV10's value. RPBE, without dispersion, has the same sign as r²SCAN+rVV10."}], "notes": ["In rev-vdW-DF2 a slab has next to no gap where r²SCAN+rVV10 gives it one, so those values are less sure.", "rev-vdW-DF2's values are less sure, since the program warned of the surface with 1 OCH₃ on its Ni atom and 1 Cl fewer (lower energy magnetic state).", "RPBE's values are less sure, since the program warned of the starting surface and the surface with 1 OCH₃ on its Ni atom and 1 Cl fewer (lower energy magnetic state)."], "states": {"about": "All of these are r²SCAN+rVV10's, unless a key names another method. An atom's number is its place in the cell, and a bonded neighbour is any atom within about 1.3 times the sum of the covalent radii. Atoms' moments are Hirshfeld's. A slab's gap and edges are those of the whole thin slab at its k-points, surface states and underside included, so they aren't the material's own. Where a molecule has no bound empty level, its LUMO is a state of its box. The dipole is the whole cell's, and is positive where its positive end is on top. Numbers differ from state to state. Positions are those of the reacting atom, its ligands and their bonded neighbours, or of the atoms around a vacancy, with the vacuum along +z.", "each": [{"state": "the starting surface", "formula": "Ni₂₅Cl₅₀", "other_starts_relaxed_by_dft_lie_higher_by_eV": [0.07], "bonded_neighbours_Å": {"Ni73": "Cl74 2.17, Cl75 2.17, Cl66 2.31, Cl57 2.39"}, "bonds_that_tie_it_to_the_surface_Å": {"Ni73": [2.17, 2.17, 2.31, 2.39]}, "bader_charges_e": {"Ni73": 1.08}, "moments_muB": {"cell": 50.0, "Ni73": 1.66, "sizes on the other Ni": "1.59 to 1.62"}, "gap_eV": {"r²SCAN+rVV10": 1.29, "HSE06-D3(BJ)": 3.14}, "band_edges_from_the_vacuum_eV": {"r²SCAN+rVV10": {"highest_filled": -6.88, "lowest_empty": -5.59}, "HSE06-D3(BJ)": {"highest_filled": -7.68, "lowest_empty": -4.53}}, "dipole_e_Å": -0.1, "positions_Å": "Cl57 4.58 16.04 13.82; Cl66 2.78 13.38 14.08; Ni73 3.72 14.78 15.66; Cl74 5.49 13.60 16.13; Cl75 1.97 15.98 16.12"}, {"state": "the surface with 1 OCH₃ on its Ni atom and 1 Cl fewer", "formula": "Ni₂₅CH₃OCl₄₉", "other_starts_relaxed_by_dft_lie_higher_by_eV": [0.0, 0.0, 0.0, 0.0], "bonded_neighbours_Å": {"Ni72": "O75 1.95, Cl73 2.13, Cl74 2.13"}, "bonds_that_tie_it_to_the_surface_Å": {"Ni72": [2.13, 2.13]}, "ligands'_bonds_to_metal_atoms_Å": ["OCH₃: O75–Ni22 2.09, O75–Ni23 2.09, O75–Ni72 1.95"], "rise_from_its_starting_place_Å": 0.45, "bader_charges_e": {"Ni72": 1.08, "O75": -1.14, "sum over the ligands": -0.56}, "moments_muB": {"cell": 50.0, "Ni72": 1.61, "O75": 0.21, "sizes on the other Ni": "1.59 to 1.62"}, "gap_eV": {"r²SCAN+rVV10": 1.16, "HSE06-D3(BJ)": 2.97}, "band_edges_from_the_vacuum_eV": {"r²SCAN+rVV10": {"highest_filled": -6.49, "lowest_empty": -5.32}, "HSE06-D3(BJ)": {"highest_filled": -7.27, "lowest_empty": -4.31}}, "dipole_e_Å": 0.21, "positions_Å": "Ni22 2.27 15.74 13.80; Ni23 5.16 13.79 13.80; Ni72 3.40 14.31 16.12; Cl73 5.47 13.83 16.26; Cl74 2.19 16.04 16.26; O75 3.12 13.88 14.24; C76 2.32 12.70 14.03; H77 2.82 11.83 14.47; H78 1.33 12.84 14.47; H79 2.22 12.54 12.96"}, {"state": "CH₃OH", "formula": "CH₄O", "bonded_neighbours_Å": {"H1": "O2 0.96"}, "bader_charges_e": {"H1": 0.56, "O2": -1.11}}, {"state": "HCl", "formula": "HCl", "bonded_neighbours_Å": {"H1": "Cl2 1.28"}, "bader_charges_e": {"H1": 0.29, "Cl2": -0.29}}, {"state": "the surface without its Ni atom and 2 Cl", "formula": "Ni₂₄Cl₄₈", "other_starts_relaxed_by_dft_lie_higher_by_eV": [0.0], "bonded_neighbours_Å": {"Cl57": "Ni16 2.41, Ni22 2.41, Ni23 2.41", "Cl65": "Ni22 2.30, Ni23 2.30", "Ni22": "Cl64 2.30, Cl65 2.30, Cl46 2.32, Cl55 2.41, Cl57 2.41", "Ni23": "Cl60 2.30, Cl65 2.30, Cl48 2.32, Cl72 2.41, Cl57 2.41", "Cl72": "Ni19 2.41, Ni23 2.41, Ni24 2.41", "Ni24": "Cl60 2.30, Cl61 2.30, Cl58 2.32, Cl72 2.41, Cl59 2.41", "Ni19": "Cl53 2.38, Cl50 2.39, Cl51 2.39, Cl58 2.39, Cl48 2.39, Cl72 2.41"}, "moments_muB": {"cell": 48.0, "sizes on the other Ni": "1.59 to 1.62"}, "gap_eV": {"r²SCAN+rVV10": 1.77, "HSE06-D3(BJ)": 3.66}, "dipole_e_Å": -0.01, "positions_Å": "Ni19 12.09 2.51 11.15; Ni22 6.80 3.92 13.48; Ni23 9.66 1.99 13.48; Ni24 12.52 0.06 13.48; Cl57 9.17 4.35 13.55; Cl65 7.41 1.73 13.86; Cl72 12.03 2.42 13.55"}, {"state": "NiCl(OCH₃)", "formula": "NiCH₃OCl", "other_starts_relaxed_by_dft_lie_higher_by_eV": [0.57], "bonded_neighbours_Å": {"Ni1": "O3 1.69, Cl2 2.04"}, "bader_charges_e": {"Ni1": 0.99, "Cl2": -0.55, "O3": -1.1}, "moments_muB": {"molecule": 2.0, "Ni1": 1.44, "O3": 0.31, "Cl2": 0.18}, "homo_lumo_gap_eV": {"r²SCAN+rVV10": 2.1, "HSE06-D3(BJ)": 4.24}, "positions_Å": "Ni1 9.07 7.41 9.03; Cl2 10.60 6.44 9.96; O3 7.88 8.16 8.09; C4 7.33 8.50 6.86; H5 7.95 8.13 6.03; H6 6.33 8.08 6.76; H7 7.26 9.59 6.78"}, {"state": "NiCl₂", "formula": "NiCl₂", "bonded_neighbours_Å": {"Ni1": "Cl3 2.04, Cl2 2.04"}, "bader_charges_e": {"Ni1": 0.99, "Cl3": -0.49}, "moments_muB": {"molecule": 2.0, "Ni1": 1.55, "Cl2": 0.22, "Cl3": 0.22}}]}, "run_times": ["r²SCAN+rVV10 relaxation in our DFT code, with the learned potential PET-MAD choosing the steps, 10 runs (72 to 79 atoms): 136 to 1,911 s each on 16 vCPUs (AMD EPYC, Intel Xeon, Intel Xeon 6975P-C).", "r²SCAN+rVV10 single point in our DFT code, with a search for lower electronic states, 10 runs (72 to 79 atoms): 109 to 597 s each on 16 vCPUs (AMD EPYC, AMD EPYC 9755, Intel Xeon).", "search for low forms with the learned potential PET-MAD and D3(BJ), 5 runs (72 to 79 atoms): 688 to 1,167 s each on 16 vCPUs (AMD EPYC, Intel Xeon).", "search for low forms with the learned potential PET-MAD and D3(BJ) (75 atoms): 799 s on 32 vCPUs (AMD EPYC).", "rev-vdW-DF2 single point in our DFT code, with a search for lower electronic states, 3 runs (72 to 79 atoms): 93 to 314 s each on 16 vCPUs (AMD EPYC, AMD EPYC 9755).", "RPBE single point in our DFT code, with a search for lower electronic states, 3 runs (72 to 79 atoms): 63 to 120 s each on 16 vCPUs (AMD EPYC, AMD EPYC 9755, Intel Xeon 6975P-C).", "HSE06-D3(BJ) single point in our DFT code, with a search for lower electronic states, 2 runs (75 to 79 atoms): 23 to 28 s each on one H100.", "ωB97M-V single point in our DFT code, with a search for lower electronic states (75 atoms): 65 s on one H100.", "anneals by molecular dynamics, and relaxations with a learned potential, and not DFT, 3 runs (72 to 79 atoms): 84 to 115 s each on one shared H100.", "search for a molecule's low forms with the learned potential OrbMol-v2, 4 runs (2 to 7 atoms): 9 to 22 s each on 8 vCPUs (AMD EPYC, Intel Xeon).", "r²SCAN+rVV10 relaxation of a molecule in our DFT code, with the learned potential OrbMol-v2 choosing the steps, 5 runs (2 to 7 atoms): 13 to 153 s each on 16 vCPUs (AMD EPYC).", "r²SCAN+rVV10 single point of a molecule in our DFT code, with a search for lower electronic states, 5 runs (2 to 7 atoms): 37 to 707 s each on 8 vCPUs (AMD EPYC, Intel Xeon).", "rev-vdW-DF2 single point of a molecule in our DFT code, with a search for lower electronic states, 4 runs (2 to 7 atoms): 20 to 118 s each on 8 vCPUs (AMD EPYC, Intel Xeon).", "RPBE single point of a molecule in our DFT code, with a search for lower electronic states, 4 runs (2 to 7 atoms): 9 to 93 s each on 8 vCPUs (AMD EPYC, Intel Xeon).", "HSE06-D3(BJ) single point of a molecule in our DFT code, with a search for lower electronic states, 2 runs (2 to 6 atoms): 17 to 24 s each on 8 vCPUs (AMD EPYC).", "ωB97M-V single point of a molecule in our DFT code, with a search for lower electronic states, 2 runs (2 to 6 atoms): 60 to 80 s each on 8 vCPUs (AMD EPYC).", "HSE06-D3(BJ) single point in our DFT code, with a search for lower electronic states (72 atoms): 20 s on one H200.", "ωB97M-V single point in our DFT code, with a search for lower electronic states (72 atoms): 67 s on one H200.", "HSE06-D3(BJ) single point of a molecule in our DFT code, with a search for lower electronic states (7 atoms): 79 s on 16 vCPUs (Intel Xeon).", "ωB97M-V single point of a molecule in our DFT code, with a search for lower electronic states (7 atoms): 826 s on 16 vCPUs (Intel Xeon).", "HSE06-D3(BJ) single point of a molecule in our DFT code, with a search for lower electronic states (3 atoms): 13 s on one H200.", "ωB97M-V single point of a molecule in our DFT code, with a search for lower electronic states (3 atoms): 22 s on one H200.", "r²SCAN+rVV10 single point of the bulk crystal in our DFT code, with a search for lower electronic states (3 atoms): 4 s on 16 vCPUs (AMD EPYC).", "rev-vdW-DF2 single point of the bulk crystal in our DFT code, with a search for lower electronic states (3 atoms): 5 s on 16 vCPUs (AMD EPYC).", "RPBE single point of the bulk crystal in our DFT code, with a search for lower electronic states (3 atoms): 4 s on 16 vCPUs (AMD EPYC).", "HSE06-D3(BJ) single point of the bulk crystal in our DFT code, with a search for lower electronic states (3 atoms): 46 s on 16 vCPUs (AMD EPYC).", "ωB97M-V single point of the bulk crystal in our DFT code, with a search for lower electronic states (3 atoms): 14 s on one H200."]}